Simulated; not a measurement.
{"formula": "Th2AlH4", "space_group": "I4/mcm", "property": "Seebeck coefficient against doping and temperature", "of": {"carriers": "holes"}, "method": {"name": "Boltzmann equation at a constant relaxation time, on r²SCAN's bands with spin–orbit coupling", "program": "The DFT code and BoltzTraP2 26.3.1", "known_error": "In our tests on six undoped semimetals at 300 K, it had the wrong sign in four, and missed the measured coefficients by 9 to 177 μV/K. In later tests with the DFT code on ScAs and WSi₂, whose bands overlap by over 1 eV, it had the right signs, and missed their small coefficients by up to 7 μV/K. Our only test on a doped crystal whose bands overlap by over 0.1 eV in r²SCAN was Cu₃SbSe₄, which is really a semiconductor, and there it missed measured coefficients by up to 340 μV/K."}, "notes": ["Each mass is that of one parabolic band with as many holes and the same conductivity or Seebeck coefficient. Those are of the holes alone, and count the undoped crystal's own among them.", "The values without an axis are for grains of all orientations side by side.", "While one sign of carrier conducts, the coefficient depends on how the relaxation time changes with energy, and not on its length. The second set of values has scattering in proportion to the density of states, which in doped crystals missed measurements by more, nearly always falling short, and sometimes had the wrong sign. Among undoped semimetals it had the measured sign in CoSi, NbP, NbAs, TaAs and ScAs, but on r²SCAN's bands not in Fe₂VAl.", "Doping only moves the Fermi level in the static crystal's bands, which is crude at 10²¹ per cm³. Phonon drag and polarons are left out, and whether the crystal can be so doped or so heated isn't calculated."], "caution": "Some of these results are doubtful; see the notes after them.", "structure": {"cell": {"a": 7.645, "c": 6.501}, "sites": [["Th", "8h", 0.1646, 0.6646, 0], ["Al", "4a", 0, 0, 0.25], ["H", "16l", 0.1292, 0.6292, 0.35]], "relaxed_in": "r²SCAN", "starting_structure": "a calculated one from the Materials Project"}, "values": {"net_doping_per_cm3": [1e+18, 1e+19, 1e+20, 1e+21], "seebeck_coefficient_microvolt_per_K": {"300 K": [4, 4, 3, 2], "600 K": [6, 6, 6, 4], "900 K": [3, 3, 3, 4]}, "seebeck_coefficient_with_scattering_by_density_of_states_microvolt_per_K": {"300 K": [2, 2, 2, -4], "600 K": [1, 1, 1, -3], "900 K": [3, 3, 3, 1]}, "seebeck_coefficient_by_axis_microvolt_per_K": {"a": {"300 K": [2, 2, 2, 1], "600 K": [1, 1, 1, 2], "900 K": [-1, -1, -1, 1]}, "c": {"300 K": [6, 6, 5, 3], "600 K": [11, 11, 11, 7], "900 K": [8, 8, 8, 7]}}, "conductivity_over_relaxation_time_1e18_per_ohm_m_s": {"300 K": [210, 210, 210, 220], "600 K": [210, 210, 210, 220], "900 K": [210, 210, 210, 220]}, "conductivity_over_relaxation_time_by_axis_1e18_per_ohm_m_s": {"a": {"300 K": [170, 170, 170, 170], "600 K": [170, 170, 170, 170], "900 K": [170, 170, 170, 170]}, "c": {"300 K": [300, 300, 300, 310], "600 K": [290, 290, 290, 310], "900 K": [290, 290, 290, 300]}}, "undoped_seebeck_coefficient_microvolt_per_K": {"300 K": 4, "600 K": 6, "900 K": 3}, "undoped_seebeck_coefficient_with_scattering_by_density_of_states_microvolt_per_K": {"300 K": 2, "600 K": 1, "900 K": 3}, "undoped_seebeck_coefficient_by_axis_microvolt_per_K": {"a": {"300 K": 2, "600 K": 1, "900 K": -1}, "c": {"300 K": 6, "600 K": 11, "900 K": 8}}, "undoped_conductivity_over_relaxation_time_1e18_per_ohm_m_s": {"300 K": 210, "600 K": 210, "900 K": 210}, "undoped_conductivity_over_relaxation_time_by_axis_1e18_per_ohm_m_s": {"a": {"300 K": 170, "600 K": 170, "900 K": 170}, "c": {"300 K": 300, "600 K": 290, "900 K": 290}}, "undoped_carriers_of_each_sign_per_cm3": {"300 K": 1.6e+21, "600 K": 1.6e+21, "900 K": 1.8e+21}, "fermi_level_below_the_valence_band_top_eV": {"300 K": [0.29, 0.29, 0.29, 0.35], "600 K": [0.29, 0.29, 0.29, 0.35], "900 K": [0.29, 0.29, 0.29, 0.35]}, "conductivity_mass_in_electron_masses": {"300 K": [0.37, 0.37, 0.38, 0.44], "600 K": [0.41, 0.41, 0.41, 0.47], "900 K": [0.46, 0.46, 0.47, 0.52]}, "seebeck_mass_in_electron_masses": {"300 K": [1.1, 1.1, 1.1, 0.94], "600 K": [1.3, 1.3, 1.2, 1.0], "900 K": [1.2, 1.2, 1.2, 1.1]}, "highest_power_factor_over_relaxation_time_1e10_W_per_m_K2_s": {"300 K": 0.31, "600 K": 0.66, "900 K": 0.34}, "doping_at_that_power_factor_per_cm3": {"300 K": 1e+17, "600 K": 1e+17, "900 K": 1e+21}, "seebeck_coefficient_at_that_power_factor_microvolt_per_K": {"300 K": 4, "600 K": 6, "900 K": 4}, "overlap_of_these_bands_eV": 1.05}, "ground_state": {"method": "r²SCAN", "program": "dft", "energy_above_hull_meV_per_atom": 43, "magnetic_order": "none"}, "notes_on_the_results": {"notes": ["The undoped crystal's own electrons and holes change the coefficient by 10 μV/K or more up to 10²¹ per cm³ at 300 K, up to 10²¹ at 600 K and up to 10²¹ at 900 K, and the second set's often at heavier doping and lower temperature too. Those values hang on the overlap, and on giving electrons and holes the same relaxation time. r²SCAN can close a real gap. HSE06 gives these bands no gap.", "The bands have an overlap of 1.05 eV, against an overlap of 1.01 eV without spin–orbit coupling. A narrow gap or an overlap can change much with the method, and these results with it. r²SCAN puts empty f bands too low and filled ones too high, so these results would be unreliable if the narrow f bands of Th lay near a band edge, which this calculation doesn't tell.", "Within 0.3 eV of their top, the valence bands have maxima at a point near k = (0.12, 0.11, 0.13) (2 valleys), at a point near k = (0.17, 0.17, 0) (4 valleys, 0.13 eV lower) and at a point near k = (0.49, 0.24, 0.5) (8 valleys, 0.14 eV lower). Here k is in the reciprocal axes of the conventional cell. Valleys with a barrier of under 15 meV between them count as one.", "BoltzTraP2 interpolated the bands from 659 k-points that symmetry leaves distinct, and misses further points in and around the overlap by about 7 meV.", "If the real crystal has a gap, even HSE06 may leave it too narrow or closed, since the structure was relaxed without one, which can move the bonds that set it.", "The undoped values hang on the overlap, and the coefficient above all on the assumption that electrons and holes have the same relaxation time.", "The highest power factor is sought among the dopings of 10¹⁷ to 10²¹ per cm³ that give the coefficient the carriers' own sign, and leave the Fermi level within 0.5 eV of the overlap. At 300 and 600 K it is still rising at one of those limits. At 300, 600 and 900 K its coefficient is under 100 μV/K in size, so the carriers' own conduction of heat would leave a poor thermoelectric."]}, "run_times": {"this_property": ["r²SCAN+SOC single point with band energies, 4 runs (14 atoms, 256 k-points): from 16 s (bands at 27 k-points) to 43 s (bands at 255 k-points) on 16 vCPUs (AMD EPYC), summing to 2.3 min.", "BoltzTraP2, band interpolation and Boltzmann transport (14 atoms, 12 bands, 659 irreducible k-points): 16 s on 4 vCPUs (Intel Xeon).", "BoltzTraP2, band interpolation and search for valleys (14 atoms, 12 bands, 659 irreducible k-points): 13 s on 4 vCPUs (Intel Xeon).", "Together these used 39 vCPU-minutes."]}}